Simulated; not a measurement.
{"formula": "HfPd7As2", "space_group": "I4/mmm", "property": "relaxed structure and formation energy", "method": {"name": "r²SCAN", "program": "dft", "known_error": "On compounds other than oxides and halides in our tests, it missed measured formation enthalpies by 0.06 eV per atom and volumes by 1.6% on average. Its competing phases and elements may have used any of our builds. Put on one zero, their energies agreed within 0.13 meV per atom in nine of ten, but about one magnetic run in fifty ended in another state."}, "notes": ["A learned potential took the relaxation's first steps, and DFT finished it. No distortion of lower symmetry was looked for, except any that an order of spins or orbitals brings, so the crystal may be unstable against one.", "The values with spin–orbit coupling rest on a further run, with no atom moved. All the others leave it out.", "The hull is built from a list of measured and predicted phases of these elements, in the same method. Most of those were relaxed by a learned potential and then loosely by DFT, which in a few left the potential's cell as it was.", "In our tests the cohesive energies of 22 transition metals missed by 0.4 eV per atom on average, and a compound carries its elements' errors in proportion.", "The states at the Fermi level are averaged over about 0.1 eV.", "A label such as Pd1 counts that element's sites, in the structure's order.", "The formation energy is relative to hcp Hf, fcc Pd (ferromagnetic in r²SCAN, unlike the real metal; the moments lower that metal by about 10 meV per Pd atom) and black As (not its usual form).", "Our list of phases has no other structure of this formula, so none was compared."], "structure": {"cell": {"a": 4.057, "c": 19.941}, "sites": [["Hf", "2a", 0, 0, 0], ["Pd", "2b", 0, 0, 0.5], ["Pd", "4d", 0, 0.5, 0.25], ["Pd", "8g", 0, 0.5, 0.0979], ["As", "4e", 0, 0, 0.3258]], "relaxed_in": "r²SCAN", "before_relaxation": {"source": "a calculated one from the Alexandria database", "space_group": "I4/mmm", "cell": {"a": 4.101, "c": 20.018}, "sites": [["Hf", "2a", 0, 0, 0], ["Pd", "2b", 0, 0, 0.5], ["Pd", "4d", 0, 0.5, 0.25], ["Pd", "8g", 0, 0.5, 0.0978], ["As", "4e", 0, 0, 0.3256]]}}, "values": {"formation_energy_eV_per_atom": -0.58, "energy_above_hull_meV_per_atom": 11, "cohesive_energy_eV_per_atom": 4.66, "band_gap_eV": 0.0, "states_at_fermi_level_per_eV_per_atom": 0.46, "unenhanced_sommerfeld_coefficient_mJ_per_K2_per_mol_of_atoms": 1.09, "density_g_per_cm3": 10.86, "volume_Å3_per_atom": 16.41, "magnetic_order": "none", "formation_energy_with_spin_orbit_eV_per_atom": -0.577, "band_gap_with_spin_orbit_eV": 0.0, "states_at_fermi_level_with_spin_orbit_per_eV_per_atom": 0.47, "dimensions_of_bonding": 3, "is_polar": false, "nearest_neighbours_Å": {"Pd–As": 2.53, "Hf–Pd": 2.81, "Pd–Pd": 2.81}, "neighbours": {"Hf": "12 Pd (8 at 2.81 and 4 at 2.87 Å) [cuboctahedron]", "Pd1": "8 Pd at 2.81 Å and 4 Hf at 2.87 Å [cuboctahedron]", "Pd2": "4 As at 2.53 Å and 6 Pd (4 at 2.87 and 2 at 3.03 Å) [PdAs₄ tetrahedron]", "Pd3": "2 As at 2.54 Å (106° apart), 2 Hf at 2.81 Å and 7 Pd (2 at 2.81, 4 at 2.87 and 1 at 3.03 Å)", "As": "8 Pd (4 at 2.53 and 4 at 2.54 Å) [AsPd₈ cube]"}, "lowest_mixture_of_other_formulas": [{"formula": "HfPd5As", "space_group": "P4/mmm", "share_of_atoms": 0.7, "formation_energy_eV_per_atom": -0.684, "structure_is_from": "Alexandria"}, {"formula": "Pd7As3", "space_group": "R-3", "share_of_atoms": 0.273, "formation_energy_eV_per_atom": -0.376, "structure_is_by_analogy": true}, {"formula": "PdAs2", "space_group": "Pa-3", "share_of_atoms": 0.027, "formation_energy_eV_per_atom": -0.345, "structure_is_from": "the Materials Project"}], "energy_above_that_mixture_meV_per_atom": 11}, "notes_on_the_results": {"notes": ["Through its 4 As, Pd2 shares edges with 6 Pd, and corners with 16 Pd (Pd–As–Pd 107 to 180°). Through its 2 As, Pd3 shares an edge with 1 Pd, and corners with 12 Pd (Pd–As–Pd 69 to 180°). That count leaves out Hf.", "The relaxed crystal is itself among the listed phases, one from Alexandria.", "No lower state came from starting with parallel or opposed spins."]}, "run_times": {"relaxation_and_ground_state": ["The learned potential PET-MAD, first guess at the structure, which DFT may not use (10 atoms): 27 s on 4 vCPUs (AMD EPYC).", "r²SCAN single point, 9 runs: from 9 s (10 atoms, 243 k-points, light settings) to 40 s (20 atoms, 100 k-points, spin-polarised, light settings) on 4 vCPUs (AMD EPYC), summing to 2.8 min.", "r²SCAN single point, 2 runs (20 atoms, 100 k-points, spin-polarised, light settings): 15 to 18 s each on 16 vCPUs (AMD EPYC).", "r²SCAN relaxation, 2 runs (10 atoms, 7 steps): 11 s (256 k-points) and 17 s (576 k-points) on 16 vCPUs (AMD EPYC).", "r²SCAN single point with band energies (10 atoms, 256 k-points, bands at 157 k-points): 12 s on 16 vCPUs (AMD EPYC).", "r²SCAN single point with density of states (10 atoms, 147 k-points, 1,176-point k-mesh for the density of states): 26 s on 4 vCPUs (AMD EPYC).", "r²SCAN+SOC single point with density of states (10 atoms, 147 k-points, 1,176-point k-mesh for the density of states): 27 s on 16 vCPUs (AMD EPYC).", "Together these used 41 vCPU-minutes."]}}